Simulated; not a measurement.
{"formula": "ScAlO3", "space_group": "Pnma", "property": "point defect", "of": {"defect": "O vacancy", "site": ["O", "8d", 0.1947, 0.5617, 0.6915]}, "method": {"name": "HSE06 supercell at one k-point, with the atoms held where r²SCAN left them after a search in PBEsol, and corrected for its size", "program": "VASP 6.6.1, with our DFT code for the band gap and the permittivities, and pydefect 0.10.1 for the correction", "known_error": "Seven anion vacancies' levels were 0.5 eV from measured ones on average."}, "notes": ["Charges from +2 to −2 were calculated, in a supercell of 80 atoms whose images lie 9.9 Å apart. There, at one mean-value k-point, away from Γ, VASP relaxed eleven defect structures with PBEsol, and then, with r²SCAN, the best at each charge that the defect held. A relaxation stops, often at its first step in the second functional, once it is predicted to gain under 4 meV more in the first or 8 meV in the second, and that gain is counted. One that runs out of steps may have up to 50 meV left. The size correction (after Kumagai and Oba) uses a static permittivity of 16 to 20 by axis. Of two sites it is on the one that is lowest at a charge of +2, by 0.06 eV in PBEsol. Its other charges were started only there, and on another site its levels may differ.", "The remaining notes are on the crystal's structure and ground state.", "The gap in r²SCAN is typically 20 to 30% too narrow, by our tests."], "caution": "Some of these results are doubtful; see the notes after them.", "structure": {"cell": {"a": 5.223, "b": 7.211, "c": 4.929}, "sites": [["Sc", "4c", 0.0695, 0.25, 0.4784], ["Al", "4a", 0, 0, 0], ["O", "4c", 0.4555, 0.25, 0.6208], ["O", "8d", 0.1947, 0.5617, 0.6915]], "relaxed_in": "r²SCAN", "starting_structure": "a measured one from the Crystallography Open Database"}, "values": {"host_band_gap_eV": 6.57, "stable_charges": [2, 1, 0, -1], "transition_levels": [{"charges": "+2/+1", "above_valence_band_eV": 3.41, "below_conduction_band_eV": 3.16}, {"charges": "+1/0", "above_valence_band_eV": 3.92, "below_conduction_band_eV": 2.65}, {"charges": "0/-1", "above_valence_band_eV": 6.05, "below_conduction_band_eV": 0.52}]}, "ground_state": {"method": "r²SCAN", "program": "our DFT code", "energy_above_hull_meV_per_atom": 15, "magnetic_order": "none"}, "notes_on_the_results": {"notes": ["VASP then ran HSE06 on four of the defect's structures and on the perfect cell, with the atoms held. Those are the states that were stable in r²SCAN or might become so, and the hybrid hasn't tested any other charge. The valence-band top is the perfect cell's highest level, moved by r²SCAN's step from its k-point to the true top, and the gap of 6.6 eV is HSE06's by our DFT code.", "As the Fermi level rises through the gap, the defect's charge goes from +2 to +1, then 0, then −1. (+2/+1) lies 3.41 eV above the valence-band top and 3.16 eV below the conduction-band bottom. (+1/0) lies 3.92 eV above the valence-band top and 2.65 eV below the conduction-band bottom. (0/−1) lies 6.05 eV above the valence-band top and 0.52 eV below the conduction-band bottom.", "Counting from the valence-band top, the study from r²SCAN's energies, in the same gap, has (+2/+1) at 3.32 eV; (+1/0) at 3.92 eV; (0/−1) at 5.87 eV.", "At a charge of +2, its 2 nearest Al (at first 1.89 Å away) move about 0.25 Å outwards, and its nearest Sc (at first 2.11 Å away) moves about 0.2 Å outwards. At a charge of +1, with one unpaired electron and 47% of the atoms' spin on two Sc, its 2 nearest Al (at first 1.89 Å away) move about 0.15 Å outwards, and its nearest Sc (at first 2.11 Å away) moves about 0.05 Å outwards. At a charge of 0, its 2 nearest Al (at first 1.89 Å away) move by under 0.05 Å on average, and its nearest Sc (at first 2.11 Å away) moves about 0.05 Å inwards. At a charge of −1, with one unpaired electron and 86% of the atoms' spin on three Sc, its 2 nearest Al (at first 1.89 Å away) move by under 0.05 Å on average, and its nearest Sc (at first 2.11 Å away) moves about 0.2 Å inwards.", "In the study in r²SCAN, the last electron at a charge of −1 is bound hardly more deeply, if at all, than one that traps itself in the perfect crystal, which gains 0.58 eV with its self-interaction avoided. So it may belong or pass to the host, and that charge may not be stable. HSE06 often makes so wide a gap too narrow, by a few tenths of an eV or, in the widest, by over 2 eV, so levels may lie further from one edge or both than is given, and one just inside the true gap may be missed."]}, "run_times": {"this_property": ["Our DFT code, r²SCAN single point (20 atoms, 72 k-points): 7 s on 4 vCPUs (AMD EPYC).", "Our DFT code, HSE06 single point with band energies (20 atoms, 36 k-points, bands at 4 k-points): 47 s on 16 vCPUs (AMD EPYC).", "Our DFT code, r²SCAN single point with band energies (20 atoms, 96 k-points, bands at 4 k-points): 13 s on 4 vCPUs (AMD EPYC).", "Our DFT code, r²SCAN DFPT Γ-point phonons, permittivity and Born charges with their ground state (20 atoms, 72 k-points, further k-points of its own for the field's response): 28 s on 16 vCPUs (AMD EPYC).", "pydefect, finite-size charge corrections, 16 runs: 2 to 3 s each on 4 vCPUs, summing to 33 s.", "Its runs, timed or not, include those on the perfect crystal, and the semilocal search for the defect's structures."]}}